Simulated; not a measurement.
{"formula": "La5S6", "space_group": "C2/m", "property": "electric field gradients and quadrupole couplings", "method": {"name": "r²SCAN+rVV10", "program": "dft", "known_error": "In our tests on 74 crystals, 83 quadrupole couplings of various elements lay typically 10% from the measured ones, and within 25% four times in five, though small ones can be far off."}, "notes": ["The gradients are for atoms at rest. Vzz is the tensor's principal value of largest size. A coupling is the size of eQVzz/h, for the isotope's tabulated quadrupole moment Q (Stone, IAEA, INDC(NDS)-0833, 2021). A site's number counts its element's sites in the structure's order."], "caution": "Some of these results are doubtful; see the notes after them.", "values": {"sites": {"La1": {"Vzz_1e21_V_per_m2": -3.32, "asymmetry": 0.49, "Vzz_axis": "towards a neighbouring S", "isotope": "139La", "quadrupole_coupling_size_MHz": 16.5, "highest_NQR_line_MHz": 3.46}, "La2": {"Vzz_1e21_V_per_m2": 2.41, "asymmetry": 0.05, "Vzz_axis": "towards a neighbouring S", "isotope": "139La", "quadrupole_coupling_size_MHz": 12.0, "highest_NQR_line_MHz": 2.58}, "La3": {"Vzz_1e21_V_per_m2": -0.42, "asymmetry": 0.94, "Vzz_axis": "at 46° to its shortest bond (to S)", "isotope": "139La", "quadrupole_coupling_size_MHz": 2.08, "highest_NQR_line_MHz": 0.404}, "S1": {"Vzz_1e21_V_per_m2": -0.3, "asymmetry": 0.1, "isotope": "33S", "quadrupole_coupling_size_MHz": 0.503, "highest_NQR_line_MHz": 0.252}, "S2": {"Vzz_1e21_V_per_m2": -0.65, "asymmetry": 0.12, "isotope": "33S", "quadrupole_coupling_size_MHz": 1.09, "highest_NQR_line_MHz": 0.546}}}, "structure": {"cell": {"a": 7.2, "b": 12.432, "c": 7.141, "beta": 109.43}, "sites": [["La", "2a", 0, 0, 0], ["La", "4g", 0, 0.3382, 0], ["La", "4h", 0, 0.167, 0.5], ["S", "4i", 0.2465, 0, 0.7464], ["S", "8j", 0.2459, 0.1689, 0.2458]], "relaxed_in": "r²SCAN+rVV10", "starting_structure": "a calculated one from the Alexandria database"}, "ground_state": {"method": "r²SCAN+rVV10", "program": "dft", "energy_above_hull_meV_per_atom": 62, "magnetic_order": "none"}, "notes_on_the_results": {"notes": ["At S1 and S2, a coarser mesh of k-points may change the gradient by up to a quarter, or by 0.04 × 10²¹ V/m² where it is small.", "Where the asymmetry is near 1, Vzz's sign and axis say little."]}, "run_times": {"this_property": ["r²SCAN+rVV10 single point with electric field gradients, 2 runs (11 atoms): 13 s (288 k-points) and 21 s (600 k-points) on 16 vCPUs (AMD EPYC)."]}}